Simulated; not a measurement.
{"formula": "Pu4Sb2AsN2", "space_group": "C2/m", "property": "magnetic ground state among collinear orders", "method": {"name": "r²SCAN", "program": "dft", "known_error": "On compounds of Ce, Yb and the actinides in our tests, it told rightly whether a magnet has a net moment or is an antiferromagnet in 29 of 41, and gave moments to 30 of 43 that have no magnetic order."}, "notes": ["The moments are spins alone, and a site's is that within a sphere whose radius is about 0.4 of its atom's shortest bond.", "A label such as Pu1 counts that element's sites, in the structure's order.", "The values with spin–orbit coupling rest on a further run, with no atom moved and the spins started along c. All the others leave it out. A small change in an actinide's spin doesn't show that the coupling matters little.", "A partly filled 5f shell has several states in r²SCAN, and a calculation can end in one that is up to 0.1 eV per atom above the lowest, with another gap and another ranking of the magnetic orders. In our tests, r²SCAN's volumes for metals with moments on plutonium ran from 6% too small to 10% too large.", "The moments on plutonium are the spins alone, without the orbital moment, which opposes the spin and is usually as large or larger. The real moments on plutonium, and their order, may be quite different, and in many such metals they vanish. With five 5f electrons plutonium's real moment is about 1 μB at most, and with six it is zero, so a larger spin here doesn't mean a larger real moment.", "The fillings of the 5f orbitals in these states weren't compared, so some of the difference between them may not be a coupling of the spins.", "DFT can miss strong correlation in the 5f bands of plutonium, so the real states at the Fermi level may be quite different.", "r²SCAN can give a metal moments that are too large, or that the real one lacks, and can choose the wrong order."], "caution": "Some of these results are doubtful; see the notes after them.", "values": {"magnetic_order": "antiferromagnetic", "kind_of_order_is_decided_in_this_method": true, "net_moment_μB_per_formula_unit": 0.0, "site_moments_μB": {"Pu1": [3.97, -3.97], "Pu2": [4.1, -4.1], "Sb": [0.12, -0.12], "N": [0.26, -0.26]}, "with_spin_orbit": {"sizes_of_spin_moments_μB": {"Pu": {"from": 3.74, "to": 3.87}, "N": 0.23}}, "without_it_on_the_same_k_points": {"sizes_of_spin_moments_μB": {"Pu": {"from": 3.97, "to": 4.1}, "N": 0.26}}, "list_of_orders": [{"order": "the ground state's order (spins opposed in all of the Pu2–Pu2 pairs at 3.41 Å, none of the Pu1–Pu1 pairs at 3.54 Å, none of the Pu1–Pu2 pairs at 3.72 Å and all of the Pu2–Pu2 pairs at 4.17 Å)", "energy_meV_per_magnetic_atom": -110}, {"order": "spins opposed in none of the Pu2–Pu2 pairs at 3.41 Å, none of the Pu1–Pu1 pairs at 3.54 Å, none of the Pu1–Pu2 pairs at 3.72 Å and all of the Pu2–Pu2 pairs at 4.17 Å", "energy_meV_per_magnetic_atom": -95}, {"order": "spins opposed in none of the Pu2–Pu2 pairs at 3.41 Å, half of the Pu1–Pu1 pairs at 3.54 Å, none of the Pu1–Pu2 pairs at 3.72 Å and none of the Pu2–Pu2 pairs at 4.17 Å", "energy_meV_per_magnetic_atom": -73}, {"order": "parallel spins", "energy_meV_per_magnetic_atom": 0}]}, "structure": {"cell": {"a": 15.55, "b": 3.993, "c": 7.253, "beta": 112.29}, "sites": [["Pu", "4i", 0.214, 0, 0.16], ["Pu", "4i", 0.4626, 0, 0.2463], ["Sb", "4i", 0.1323, 0, 0.5239], ["As", "2a", 0, 0, 0], ["N", "4i", 0.3213, 0, 0.0191]], "relaxed_in": "r²SCAN", "starting_structure": "a calculated one from the Alexandria database"}, "ground_state": {"method": "r²SCAN", "program": "dft", "energy_above_hull_meV_per_atom": 12}, "notes_on_the_results": {"notes": ["By their coarse meshes of k-points, the list's energies can be several meV off.", "Spins are opposed in all of the Pu2–Pu2 pairs at 3.41 Å and in none of the Pu1–Pu1 pairs at 3.55 Å.", "This is the lowest state found from 26 collinear starts. The list's distances and energies, per Pu, are from rougher runs with fewer k-points, on the structure to which parallel spins first relaxed. With the two compared states relaxed and with the full k-points, this state lies 26 meV per Pu below parallel spins. The list leaves out further states, from −64 up.", "The list's differences are far larger than the final runs', so its states probably have other fillings of the orbitals, and those differences aren't couplings of the spins.", "Spin–orbit coupling takes the ground state's density of states at the Fermi level from 0.63 to 0.82 per eV per atom. So large a change may come from a sharp peak, and is then unreliable."]}}